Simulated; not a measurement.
{"formula": "Ni6PdO8", "space_group": "Fm-3m", "property": "orbital make-up of the electronic states", "method": {"name": "r²SCAN+U (U = 2.4 eV on Ni), with Löwdin's projections of the states", "program": "our DFT code", "known_error": "In our tests on eleven compounds of Cr to Ni, VASP's U, which acts on other orbitals than our DFT code's, gave the d states 1 to 9 points more of the valence edge, in one made the lowest empty state another band's, and moved the d states' centre up by up to 0.4 eV and the anion's p down by up to 0.6 in the five where those were compared, while another choice of orbitals often changes a share by 10 to 60% of itself."}, "notes": ["Our DFT code projects the states on free atoms' orbitals, made orthogonal by Löwdin's method, and our own script averages over energy, so counts and shares are approximate.", "A shell's centre is the mean energy of the middle 80% of its filled states, over all its element's atoms, and its marks are the means around their 10% and 90% points. Its count includes its share of the bonds, so a formally empty shell has one too.", "What a shell has below the lowest energy that is counted, as in the 2s bands of N, O and F, is left out, so its count can be short.", "Energies are from the valence-band top, and states are counted down to −12 eV. A shell may have gaps between its marks, so its centre is a mean and needn't be a level. Weight in a distant band can pull a mark far out, and the centre too.", "The U lowers the filled states of the shell that it acts on and raises the empty ones, so these figures depend on its size.", "The shares of the highest filled and the lowest empty state are means over any states that are degenerate with them. Those within 0.3 eV can differ, since a flatter band nearby can outweigh that state.", "The rest of the states lies in shells that aren't named, such as most elements' outer s, or in no orbital, as between the atoms. Most metals' empty p shells aren't projected on, so their neighbours' counts and shares take in part of that weight.", "The remaining notes are on the crystal's structure and ground state.", "In our tests on oxides of divalent Mn or Ni, the gap in r²SCAN with a U was mostly too narrow, by up to 1.8 eV.", "r²SCAN+U can choose the wrong magnetic order, or give one to a crystal that really has none."], "values": {"filled_shells": {"Ni 3d": {"electrons_per_atom": 8.2, "centre_eV": -2.64, "lower_mark_eV": -5.3, "upper_mark_eV": -0.9}, "Pd 4d": {"electrons_per_atom": 7.9, "centre_eV": -3.73, "lower_mark_eV": -6.4, "upper_mark_eV": -0.7}, "O 2p": {"electrons_per_atom": 5.1, "centre_eV": -3.19, "lower_mark_eV": -5.9, "upper_mark_eV": -0.6}}, "shares_within_0.3_eV_of_the_valence_band_top_percent": {"O 2p": 64, "Ni 3d": 22, "Pd 4d": 12, "the rest": 2}, "shares_within_0.3_eV_of_the_conduction_band_bottom_percent": {"O 2p": 46, "Pd 4d": 44, "Ni 3d": 2, "the rest": 8}, "shares_of_the_highest_filled_state_percent": {"O 2p": 69, "Ni 3d": 18, "Pd 4d": 11, "the rest": 2}, "shares_of_the_lowest_empty_state_percent": {"Pd 4d": 45, "O 2p": 42, "Ni 3d": 3, "the rest": 10}}, "structure": {"cell": {"a": 8.391}, "sites": [["Ni", "24d", 0, 0.25, 0.25], ["Pd", "4a", 0, 0, 0], ["O", "8c", 0.25, 0.25, 0.25], ["O", "24e", 0.2373, 0, 0]], "relaxed_in": "r²SCAN+U (U = 2.4 eV on Ni)", "starting_structure": "a calculated one from the Open Quantum Materials Database"}, "ground_state": {"method": "r²SCAN+U", "program": "our DFT code", "energy_above_hull_meV_per_atom": 1, "magnetic_order": "antiferromagnetic"}, "run_times": {"this_property": ["Our DFT code, r²SCAN+U single point with density of states (15 atoms, 5×5×5 k-mesh, 12×12×12 k-mesh for the density of states, spin-polarised): 36 s on 16 vCPUs (AMD EPYC)."]}}